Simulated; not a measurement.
{"formula": "C22H32MnN12O10", "space_group": "P-1", "property": "magnetic ground state among collinear orders", "method": {"name": "r²SCAN+rVV10", "program": "dft", "known_error": "On insulators without a U in our tests, it told rightly whether a magnet has a net moment or is an antiferromagnet in 124 of 135, missed measured ordered moments by 0.4 μB on average, and gave an order to 9 of 22 that really have none. Its competing phases and elements may have used any of our builds. Put on one zero, their energies agreed within 0.13 meV per atom in nine of ten, but about one magnetic run in fifty ended in another state."}, "notes": ["The moments are spins alone, and a site's is that within a sphere whose radius is about 0.4 of its atom's shortest bond.", "Without a U, the gap in r²SCAN+rVV10 of a compound with moments on an open d shell can be several times too narrow."], "caution": "Some of these results are doubtful; see the notes after them.", "values": {"magnetic_order": "ferromagnetic", "kind_of_order_is_decided_in_this_method": false, "net_moment_μB_per_formula_unit": 5.0, "magnetisation_T": 0.087, "site_moments_μB": {"Mn": 4.23}}, "structure": {"cell": {"a": 8.412, "b": 8.766, "c": 10.87, "alpha": 110.21, "beta": 107.62, "gamma": 102.61}, "sites": [["Mn", "1a", 0, 0, 0], ["C", "2i", 0.0697, 0.2838, 0.452], ["C", "2i", 0.1157, 0.4934, 0.8877], ["C", "2i", 0.1841, 0.1698, 0.6231], ["C", "2i", 0.2567, 0.4595, 0.9646], ["C", "2i", 0.2873, 0.637, 0.8065], ["C", "2i", 0.3327, 0.1319, 0.6923], ["C", "2i", 0.3627, 0.2635, 0.4978], ["C", "2i", 0.3325, 0.7362, 0.4488], ["C", "2i", 0.4225, 0.5163, 0.96], ["C", "2i", 0.4346, 0.6049, 0.8757], ["C", "2i", 0.486, 0.1642, 0.6675], ["O", "2i", 0.0441, 0.1501, 0.6402], ["O", "2i", 0.0739, 0.9227, 0.1728], ["O", "2i", 0.1266, 0.277, 0.1617], ["O", "2i", 0.2486, 0.0114, 0.9874], ["O", "2i", 0.3708, 0.3168, 0.4085], ["N", "2i", 0.1287, 0.5826, 0.8113], ["N", "2i", 0.2118, 0.2371, 0.5282], ["N", "2i", 0.3598, 0.0641, 0.7881], ["N", "2i", 0.3973, 0.8827, 0.2535], ["N", "2i", 0.4796, 0.9433, 0.1815], ["N", "2i", 0.5031, 0.2291, 0.5728], ["H", "2i", -0.0154, 0.4462, 0.887], ["H", "2i", 0.0206, 0.7116, 0.4948], ["H", "2i", 0.0026, 0.8131, 0.6603], ["H", "2i", 0.0107, 0.896, 0.2294], ["H", "2i", 0.0359, 0.3228, 0.1844], ["H", "2i", 0.1278, 0.4106, 0.457], ["H", "2i", 0.188, 0.9039, 0.2071], ["H", "2i", 0.211, 0.2888, 0.2524], ["H", "2i", 0.2331, 0.3881, 0.0251], ["H", "2i", 0.2675, 0.8242, 0.4266], ["H", "2i", 0.2836, 0.0281, 0.9126], ["H", "2i", 0.2973, 0.712, 0.746], ["H", "2i", 0.2423, 0.6019, 0.3758], ["H", "2i", 0.3437, 0.9905, 0.052], ["H", "2i", 0.3664, 0.7577, 0.5597], ["H", "2i", 0.4422, 0.3463, 0.134]], "relaxed_in": "r²SCAN+rVV10", "starting_structure": "a measured one from the Crystallography Open Database"}, "ground_state": {"method": "r²SCAN+rVV10", "program": "dft", "energy_above_hull_meV_per_atom": 181}, "notes_on_the_results": {"notes": ["Its volume ends 8% smaller than in the measured structure from which it began. The calculation leaves out thermal and zero-point expansion.", "The magnetic order is undecided, since the lowest states are too close to rank with confidence. One of them has opposed spins and no net moment, and the values are for another. The spins lie 8.4 Å or more apart and hardly couple, so they would be paramagnetic at all but the lowest temperatures.", "This is the lowest state found from eight collinear starts. With the full k-points, and relaxed only where that promised a gain, the best other state, in which the share of Mn–Mn pairs that are opposed is all at 8.41 Å, none at 8.77 Å and all at 10.60 Å, lies within 0.1 meV per Mn of it.", "Holding a net 1 μB per Mn in place of 5 costs 2.1 eV with no atom moved, so that wasn't relaxed. Holding a net 3 μB per Mn in place of 5 costs 1.8 eV with no atom moved, so that wasn't relaxed."]}}